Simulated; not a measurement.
{"formula": "CdSnP2", "space_group": "I-42d", "property": "relaxed structure and ground state", "method": {"name": "r²SCAN+rVV10", "program": "dft", "spin_orbit_shift_from": {"band gap": "r²SCAN+rVV10+SOC", "formation energy": "r²SCAN+rVV10+SOC"}, "in_general": "The crystal is relaxed with density functional theory in a plane-wave PAW code, using r²SCAN+rVV10, with spin. That is r²SCAN, a meta-GGA functional, with the nonlocal rVV10 term for dispersion forces. DFT starts from a learned potential's guess (PET-MAD or PET-OMat) where that lies near the starting structure, and from the starting structure too where the guess goes far. A few collinear magnetic orders are tried wherever a moment survives, and the relaxation keeps the starting symmetry unless such an order lowers it. All this is at 0 K, for perfectly ordered crystals, without zero-point energy, spin–orbit coupling or a Hubbard U."}, "structure": {"cell": {"a": 5.911, "c": 11.551}, "sites": [["Cd", "4a", 0, 0, 0], ["Sn", "4b", 0, 0, 0.5], ["P", "8d", 0.2571, 0.25, 0.125]], "relaxed_in": "r²SCAN+rVV10", "starting_structure": "a calculated one from the Materials Project", "before_relaxation": {"space_group": "I-42d", "cell": {"a": 5.931, "c": 11.618}, "sites": [["Cd", "4a", 0, 0, 0], ["Sn", "4b", 0, 0, 0.5], ["P", "8d", 0.2582, 0.25, 0.125]]}}, "values": {"volume_Å3_per_atom": 25.22, "density_g_per_cm3": 4.82, "formation_energy_eV_per_atom": -0.164, "cohesive_energy_eV_per_atom": 3.14, "band_gap_eV": 0.81, "least_direct_gap_eV": 0.81, "formation_energy_with_spin_orbit_eV_per_atom": -0.162, "band_gap_with_spin_orbit_eV": 0.81, "magnetic_order": "none"}, "notes_on_the_results": {"notes": ["Relaxed CdSnP₂: space group I-42d, 8 atoms in the primitive cell, 25.22 Å³ per atom, 4.82 g/cm³", "Neighbours: Cd has 4 P at 2.56 Å [CdP₄ tetrahedron]. Sn has 4 P at 2.52 Å [SnP₄ tetrahedron]. P has 2 Sn at 2.52 Å and 2 Cd at 2.56 Å.", "Formation energy: −0.164 eV per atom, from hcp Cd (space group P6_3/mmc), grey Sn (space group Fd-3m) and black P (space group Cmce; measured enthalpies usually start from red P or else from white P, which lies higher).", "Magnetism: no moments survive from a start with parallel spins.", "Band gap (r²SCAN+rVV10): 0.81 eV, direct, at Γ.", "Band gap in r²SCAN+rVV10, with spin–orbit coupling: 0.81 eV, against 0.81 eV without it. With it the gap is direct, or nearly so.", "In r²SCAN+rVV10 the coupling raises the formation energy by 0.002 eV per atom, to −0.162."]}, "run_times": {"this_calculation": ["r²SCAN+rVV10 single point, 4 runs (8 atoms): from 11 s (75 k-points) to 55 s (75 k-points, spin-polarised) on 4 vCPUs (Intel Xeon), summing to 1.8 min.", "r²SCAN+rVV10 relaxation (8 atoms, 5×5×5 k-mesh, 4 steps): 66 s on 4 vCPUs (Intel Xeon).", "r²SCAN+rVV10 single point with band energies, 2 runs (8 atoms, 147 k-points): 15 s (bands at 3 k-points) and 27 s (bands at 70 k-points) on 4 vCPUs (Intel Xeon).", "r²SCAN+rVV10+SOC single point with band energies (8 atoms, 75 k-points, bands at 9 k-points): 19 s on 16 vCPUs (Intel Xeon).", "Together these used 19 vCPU-minutes."]}}